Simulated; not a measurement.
{"what": "The least recoil energy that knocks H off a surface, as in sputtering and in the ion step of plasma atomic layer etching", "surface": "Si(110), with one H on each top Si atom, then modified (added HCl: 3 in the cell, or 2.4 per nm²)", "kick": "It's given to the H atom, along the outward normal.", "series": "Other records change the material, its ending, the modifier, its coverage, the kicked atoms or the angle.", "method": "Born–Oppenheimer molecular dynamics in plane-wave PAW DFT, with r²SCAN in VASP, a cutoff of 400 eV and no dipole correction. It has a shifted 2×2 mesh, Gaussian smearing of 0.08 eV, whose free energy it follows, and the PAW files Cl, H and Si.", "search": "The kicked atoms are given one common velocity, and the rest start still, at 0 K. Velocity Verlet moves them on VASP's forces, with no thermostat and a time step that keeps each move under about 0.1 Å. As bonds stretch, the electrons are solved again from spin-polarised starts, and a lower state is taken. A trial near the threshold then goes back to about where that state became the lower. The energy that it still gains is added to the outward motion of the kicked atoms and their ligands. A trial ends once the leading atom has turned back, or has come clear, with whatever it carries, by 2.5 Å more than the covalent radii's sum and at least 4 Å, or by 0.8 Å less once it's over the whole slab and pulled by under 0.2 eV/Å. One that does neither in 1.6 ps or 700 steps, or that nears the slab's next image, counts as not leaving. One that is clear counts as leaving if it has energy to spare. That is its kinetic energy along the normal, less the binding that remains and the numerical drift of the total energy, of which a hot molecule, or one with atoms that weren't kicked, is charged only its rise's share. The binding comes from the slab and the fragment calculated apart, each neutral and as it stands. Kicks are tried until one that takes it off and one that doesn't lie within 6%. That assumes that a stronger kick never does less, which can fail where the atom runs into others or can take them with it. Where that seemed likely, a weaker kick was tried too.", "limits": "This is one site and one direction, and counts only the first flight. What leaves is taken to be neutral, and the electrons stay in their lowest state that was found. Their total spin is free to change, which a real flight may be too quick for, and would then cost more. There are no vibrations, which would spread the threshold, and no spin–orbit coupling, which would lower it for a heavy open-shell atom. It isn't the ion energy at which sputtering begins, since an ion passes on only part of its energy, and that has to be turned outwards.", "check_against_measurements": "Three thresholds in r²SCAN were checked against electron-beam damage. A threshold's largest part is the energy to free an atom, which was checked by 24 elements' cohesive energies, without zero-point or spin–orbit terms. In r²SCAN those are a mean of 0.36 eV (6%) off, and the differences between elements 0.51 eV (25%), of which 94% have the right sign. The three thresholds meet the marks that were set beforehand, but those differences miss theirs, of 20%, so a comparison between elemental solids is rough. Its bonds to other elements weren't checked.", "slab": "Cl₃H₂₇Si₆₀, over 125 Å². The slab was cut from the bulk crystal, with 5 atomic layers and an H-capped back. The lowest layer and its H are held. The modified layer is the lowest, in r²SCAN+rVV10 in our DFT code, of those that learned potentials proposed after 6,036 trial structures. A plasma leaves a layer that is less ordered, and often thicker. Its lattice is r²SCAN+rVV10's, from our DFT code. Its free atoms were relaxed in r²SCAN in VASP, to a largest force of 0.04 eV/Å.", "threshold_in_r²SCAN": {"eV": 3.93, "between_eV": [3.823, 4.033], "found": "as the middle of those two kicks, to within 2.7%", "the_H_leaves_just_above_it_as": "H", "ratio_to_the_frozen_removal_energy": 1.05}, "the_kicked_atoms": {"about": "In r²SCAN, before the kick. Bonds are judged by distance, up to 1.25 times the covalent radii's sum, but none is counted between a compound's cations, and only one for an H on a non-metal. Bader's charges scatter by about 0.1 e between like atoms, and divide a bond between the host's own atoms unreliably.", "kicked_mass_Da": 1.0, "depth_of_the_H_under_the_highest_atom_Å": 0.0, "bonds_to_the_rest_Å": {"H–Si": [1.48]}, "Bader_charges_e": {"the_kicked_H": -0.61, "mean_of_the_atoms_that_hold_it": {"Si": 1.8}}, "the_slab's_gap_on_these_k_points_eV": 2.17}, "frozen_removal_energy": {"about": "The energy to take the kicked atoms far away with every atom frozen, theirs and the slab's, as single points on the r²SCAN structure. The slab and the free atoms are each neutral, and each the lowest that a few starting spins led to. The other methods start from r²SCAN's electronic states, and only rVV10 has long-range dispersion. Nothing relaxes, so it's more than a desorption energy.", "eV": {"r²SCAN": 3.73, "r²SCAN+rVV10": 3.73, "PBEsol": 3.72, "RPBE": 3.56, "HSE06": 3.71}, "the_methods": "agree that it costs energy", "spread_eV": 0.18, "spread_%_of_r²SCAN's": 4.7, "moments_in_r²SCAN_μB": {"free H": 1, "the slab that is left": 1.0}}, "trials_in_r²SCAN": [{"kick_eV": 3.823, "outcome": "the H turned back", "after_fs": 40, "steps_calculated": 37, "highest_rise_Å": 2.26, "gained_by_changes_of_spin_state_eV": 0.03, "drift_of_the_total_energy_%_of_the_kick": 0.0}, {"kick_eV": 4.033, "outcome": "H leaves", "after_fs": 20, "steps_calculated": 30, "highest_rise_Å": 2.46, "kinetic_energy_along_the_normal_eV": 0.19, "binding_that_remains_eV": 0.08, "spare_eV": 0.11, "gained_by_changes_of_spin_state_eV": 0.03, "drift_of_the_total_energy_%_of_the_kick": 0.1}, {"kick_eV": 5.515, "outcome": "H leaves", "after_fs": 10, "steps_calculated": 28, "highest_rise_Å": 2.38, "kinetic_energy_along_the_normal_eV": 1.76, "binding_that_remains_eV": 0.08, "spare_eV": 1.67, "gained_by_changes_of_spin_state_eV": 0.01, "drift_of_the_total_energy_%_of_the_kick": 0.1}], "the_slowest_flight_that_left": {"about": "In r²SCAN, after the kick of 4.033 eV. The rise, the kinetic energy and the pull are along the normal, for the centre of mass of the kicked atoms with any ligands that hung on them, less any that have broken away. Their moment is that within the PAW spheres, which hold only part of it.", "columns": ["fs", "rise_Å", "kinetic_energy_eV", "the_cell's_potential_energy_eV", "pull_back_eV_per_Å", "moment_μB"], "rows": [[2.03, 0.53, 2.99, 1.03, 2.93, 0.0], [4.58, 1.05, 1.49, 2.46, 2.65, 0.0], [8.29, 1.55, 0.64, 3.23, 0.99, 0.31], [13.4, 2.02, 0.32, 3.53, 0.44, 0.35]], "hardest_pull_eV_per_Å": 2.99, "at_a_rise_of_Å": 0.62, "as_H_comes_clear": {"angle_from_the_normal_deg": 36, "kinetic_energy_of_its_sideways_motion_eV": 0.1, "kinetic_energy_of_the_slab_eV": 0.07, "largest_move_of_an_atom_of_the_slab_Å": 0.11}}, "least_energy_of_a_particle_that_could_give_the_kick": {"about": "By the kinematics of one elastic head-on collision, from the r²SCAN threshold. They hold only for one direct hit from behind the atom, as by an electron that has crossed a thin foil, and aren't thresholds for a plasma's ions.", "an_ion_eV": {"He": 6.11, "Ne": 21.7, "Ar": 40.9, "Kr": 83.6, "Xe": 130.0}, "an_electron_keV": 1.8}, "tests_of_the_method": {"The frozen removal energy in r²SCAN on a Γ-centred 3×3 mesh": {"eV": 3.73, "difference_eV": 0.0, "difference_%": 0.0}}, "structure": {"about": "In Å, with atoms counted from 0.", "cell": [[11.531, 0.0, 0.0], [0.0, 10.872, 0.0], [0.0, 0.0, 27.8]], "symbols": ["Si", "Si", "Si", "Si", "Si", "Si", "Si", "Si", "Si", "Si", "Si", "Si", "H", "H", "H", "H", "H", "H", "H", "H", "H", "H", "H", "H", "Si", "Si", "Si", "Si", "Si", "Si", "Si", "Si", "Si", "Si", "Si", "Si", "Si", "Si", "Si", "Si", "Si", "Si", "Si", "Si", "Si", "Si", "Si", "Si", "Si", "Si", "Si", "Si", "Si", "Si", "Si", "Si", "Si", "Si", "Si", "Si", "Si", "Si", "Si", "Si", "Si", "Si", "Si", "Si", "Si", "Si", "Si", "Si", "H", "H", "H", "H", "H", "Cl", "H", "H", "H", "H", "H", "H", "H", "H", "H", "Cl", "H", "Cl"], "positions": [[9.609, 4.077, 3.214], [9.609, 9.513, 3.214], [1.922, 4.077, 3.214], [1.922, 9.513, 3.214], [5.766, 4.077, 3.214], [5.766, 9.513, 3.214], [7.687, 0.0, 3.214], [7.687, 5.436, 3.214], [0.0, 0.0, 3.214], [0.0, 5.436, 3.214], [3.844, 0.0, 3.214], [3.844, 5.436, 3.214], [9.609, 3.203, 2.0], [9.609, 8.639, 2.0], [1.922, 3.203, 2.0], [1.922, 8.639, 2.0], [5.766, 3.203, 2.0], [5.766, 8.639, 2.0], [7.687, 0.874, 2.0], [7.687, 6.31, 2.0], [0.0, 0.874, 2.0], [0.0, 6.31, 2.0], [3.844, 0.874, 2.0], [3.844, 6.31, 2.0], [0.001, 6.796, 5.126], [0.002, 1.363, 5.122], [3.846, 6.796, 5.127], [3.845, 1.357, 5.131], [7.683, 6.795, 5.128], [7.687, 1.355, 5.138], [9.606, 2.715, 5.125], [9.608, 8.15, 5.122], [1.926, 2.718, 5.127], [1.923, 8.155, 5.134], [5.767, 2.717, 5.131], [5.765, 8.157, 5.131], [1.923, 9.515, 7.058], [1.926, 4.084, 7.042], [5.766, 9.512, 7.057], [5.761, 4.068, 7.056], [9.613, 9.512, 7.034], [9.602, 4.081, 7.037], [-0.002, 5.432, 7.041], [0.003, -0.001, 7.034], [3.85, 5.439, 7.047], [3.844, 0.002, 7.056], [7.68, 5.434, 7.047], [7.69, -0.008, 7.064], [3.828, 1.355, 8.981], [3.849, 6.8, 8.964], [7.701, 1.346, 8.991], [7.689, 6.801, 8.968], [-0.001, 1.395, 8.917], [0.009, 6.778, 8.965], [1.919, 8.145, 8.972], [1.925, 2.736, 8.964], [5.771, 8.165, 8.985], [5.768, 2.704, 8.979], [9.624, 8.132, 8.93], [9.603, 2.725, 8.953], [5.756, 4.092, 10.885], [5.726, 9.526, 10.901], [9.625, 4.071, 10.872], [9.219, 10.587, 12.508], [1.927, 4.093, 10.884], [2.034, 9.309, 11.006], [3.792, 10.856, 10.89], [3.847, 5.44, 10.877], [7.444, 11.121, 11.067], [7.701, 5.401, 10.857], [-3.211, 11.167, 14.588], [0.002, 5.43, 10.887], [-0.022, 0.545, 10.138], [2.421, 8.313, 12.043], [5.744, 3.28, 12.134], [-0.013, 6.314, 12.09], [9.637, 9.013, 10.135], [-3.447, 13.207, 14.667], [3.869, 6.293, 12.099], [6.788, 12.2, 11.865], [-1.109, 11.428, 12.283], [0.721, 9.871, 11.412], [-1.923, 9.157, 12.528], [9.604, 3.197, 12.08], [5.673, 8.653, 12.104], [3.821, 11.721, 12.106], [1.928, 3.207, 12.087], [7.766, 6.589, 12.574], [-2.43, 10.779, 15.782], [-5.055, 10.277, 14.768]], "held_atoms": [0, 1, 2, 3, 4, 5, 6, 7, 8, 9, 10, 11, 12, 13, 14, 15, 16, 17, 18, 19, 20, 21, 22, 23], "kicked_atoms": [88], "direction_of_the_kick": [0, 0, 1], "moves_of_over_0.2_Å_by_the_end_of_the_trial_at_4.033_eV": {"H 88": [-0.69, 0.35, 2.46]}}, "run_times": ["r²SCAN relaxation in VASP (90 atoms): 273 s on 32 vCPUs (Intel Xeon).", "single point in VASP (r²SCAN), 6 runs (89 to 90 atoms): 95 to 425 s each on 32 vCPUs (AMD EPYC, Intel Xeon).", "single points of a free atom or molecule in VASP, in several spin states (r²SCAN) (1 atoms): 19 s on 16 vCPUs (Intel Xeon).", "a leg of a r²SCAN trajectory in VASP, 3 runs (90 atoms): 2,368 to 2,998 s each on 32 vCPUs (Intel Xeon).", "single points in VASP (r²SCAN, r²SCAN+rVV10, PBEsol, RPBE), 2 runs (89 to 90 atoms): 192 to 324 s each on 32 vCPUs (AMD EPYC).", "single points of a free atom or molecule in VASP, in several spin states (r²SCAN, r²SCAN+rVV10, PBEsol, RPBE) (1 atoms): 44 s on 16 vCPUs (Intel Xeon).", "r²SCAN single point in VASP, with Bader's charges by critic2 (90 atoms): 94 s on 32 vCPUs (AMD EPYC).", "single points in VASP (r²SCAN, HSE06), 2 runs (89 to 90 atoms): 723 to 1,514 s each on 32 vCPUs (Intel Xeon).", "single points of a free atom or molecule in VASP, in several spin states (r²SCAN, HSE06) (1 atoms): 64 s on 16 vCPUs (AMD EPYC)."]}